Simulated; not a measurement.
{"formula": "BaAuF", "space_group": "Cmcm", "property": "electric field gradients and quadrupole couplings", "method": {"name": "r²SCAN+rVV10", "program": "dft", "known_error": "In our tests on 74 crystals, 83 quadrupole couplings of various elements lay typically 10% from the measured ones, and within 25% four times in five, though small ones can be far off."}, "notes": ["The gradients are for atoms at rest. Vzz is the tensor's principal value of largest size. A coupling is the size of eQVzz/h, for the isotope's tabulated quadrupole moment Q (Stone, IAEA, INDC(NDS)-0833, 2021). The gradients are calculated with harder PAW data than usual, which can change the gradients at elements other than Au by about a tenth.", "Spin–orbit coupling is left out, which can move the gradients at and beside Au. In our tests it moved some heavy elements' by next to nothing, and Bi's in Bi₂Se₃ by over half.", "The remaining notes are on the crystal's structure and ground state.", "The ground state's two gaps alone don't show whether spin–orbit coupling has inverted the bands."], "caution": "Some of these results are doubtful; see the notes after them.", "structure": {"cell": {"a": 4.235, "b": 14.663, "c": 4.616}, "sites": [["Ba", "4c", 0, 0.1517, 0.25], ["Au", "4c", 0, 0.4487, 0.25], ["F", "4c", 0, 0.7545, 0.25]], "relaxed_in": "r²SCAN+rVV10", "starting_structure": "a calculated one from the Alexandria database"}, "values": {"sites": {"Ba": {"Vzz_1e21_V_per_m2": 3.03, "asymmetry": 0.98, "isotope": "137Ba", "quadrupole_coupling_size_MHz": 17.3, "highest_NQR_line_MHz": 9.92}, "F": {"Vzz_1e21_V_per_m2": 0.42, "asymmetry": 0.57}}}, "ground_state": {"method": "r²SCAN+rVV10", "program": "dft", "energy_above_hull_meV_per_atom": 87, "magnetic_order": "none"}, "notes_on_the_results": {"notes": ["By Löwdin's projections, Au's d orbitals hold 9.78 electrons, and dxy + dx²−y² − (dxz + dyz)/2 − dz² is −0.01, with z along the axis of Vzz. These counts move charge from anions to cations, so they compare only between sites with like neighbours, and to about 0.03 electron. A positive imbalance makes Vzz more positive, but uneven p orbitals, which aren't counted, often outweigh it.", "Where the asymmetry is near 1, Vzz's sign and axis say little.", "The remaining notes are on the crystal's structure and ground state.", "The ground state's bands, in r²SCAN+rVV10, touch or overlap only slightly, and that functional can close a real gap."]}, "run_times": {"this_property": ["r²SCAN+rVV10 single point with electric field gradients (6 atoms, 280 k-points, 800 eV cutoff): 40 s on 4 vCPUs (AMD EPYC).", "r²SCAN+rVV10 single point (6 atoms, 280 k-points): 16 s on 4 vCPUs (AMD EPYC).", "Together these used 3.7 vCPU-minutes."]}}